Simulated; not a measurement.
{"formula": "LaSc2Zn", "space_group": "P4/mmm", "property": "orbital make-up of the electronic states", "method": {"name": "r²SCAN, with Löwdin's projections of the states", "program": "our DFT code", "known_error": "In our tests on 61 crystals, our DFT code and VASP agreed within 0.05 eV on a centre and 1 point on a share nine times in ten, but another choice of orbitals often changes a share by 10 to 60% of itself, and typically moves a centre by 0.1 eV, or by 0.3 for an early metal's d and 0.7 for a metal's p."}, "notes": ["Our DFT code projects the states on free atoms' orbitals, made orthogonal by Löwdin's method, and our own script averages over energy, so counts and shares are approximate.", "A shell's centre is the mean energy of the middle 80% of its filled states, over all its element's atoms, and its marks are the means around their 10% and 90% points. Its count includes its share of the bonds, so a formally empty shell has one too.", "In our tests against measurement (in arXiv:1505.05245 and arXiv:2007.11150), r²SCAN put the d states of Zn and Cd 1.6 to 3.2 eV too high.", "Energies are from the Fermi level, and states are counted down to −12 eV, or −17 for La 5d, Sc 3d and Zn 3d. A shell may have gaps between its marks, so its centre is a mean and needn't be a level. Weight in a distant band can pull a mark far out, and the centre too.", "Densities of states are of both spins, and are converged to about 5%, except beside narrow peaks and in dips. Those at the Fermi level are averaged over about 0.1 eV, so beside a steep edge they take in its tail.", "The rest of the states lies in shells that aren't named, such as most elements' outer s, or in no orbital, as between the atoms. Most metals' empty p shells aren't projected on, so their neighbours' counts and shares take in part of that weight.", "The d shells of La and Sc are wide enough to take in part of the neighbours' states, so their weight in the filled states and at the Fermi level can be too high.", "The f shell of La is empty in the free atom, so its count is mixed in from other states, and its weight in the filled states and at the Fermi level depends much on the projection.", "The remaining notes are on the crystal's structure and ground state.", "r²SCAN can give a metal moments that are too large, or that the real one lacks, and can choose the wrong order."], "values": {"filled_shells": {"La 5d": {"electrons_per_atom": 2.8, "centre_eV": -1.04, "lower_mark_eV": -2.4, "upper_mark_eV": -0.3}, "La 4f": {"electrons_per_atom": 0.1, "centre_eV": -0.57, "lower_mark_eV": -1.5, "upper_mark_eV": -0.1}, "Sc 3d": {"electrons_per_atom": 1.9, "centre_eV": -1.09, "lower_mark_eV": -3.5, "upper_mark_eV": -0.2}, "Zn 3d": {"electrons_per_atom": 9.9, "centre_eV": -7.16, "lower_mark_eV": -7.3, "upper_mark_eV": -7.0}}, "states_at_the_fermi_level_per_eV_per_atom": 0.67, "mean_states_per_eV_per_atom_in_ranges_from_the_fermi_level": {"−1.5 to 0 eV": 1.03, "−0.3 to 0 eV": 0.79, "0 to 0.3 eV": 0.71, "0 to 1.5 eV": 1.22}, "shares_at_the_fermi_level_percent": {"Sc 3d": 52, "La 5d": 26, "La 4f": 4, "the rest": 18}, "states_at_the_fermi_level_per_eV_per_atom_of_its_element": {"La 5d": 0.68, "La 4f": 0.1, "Sc 3d": 0.69, "Zn 3d": 0.009}}, "structure": {"cell": {"a": 3.438, "c": 8.256}, "sites": [["La", "1a", 0, 0, 0], ["Sc", "2h", 0.5, 0.5, 0.306], ["Zn", "1b", 0, 0, 0.5]], "relaxed_in": "r²SCAN", "starting_structure": "a calculated one from the Alexandria database"}, "ground_state": {"method": "r²SCAN", "program": "our DFT code", "energy_above_hull_meV_per_atom": 68, "magnetic_order": "antiferromagnetic"}, "notes_on_the_results": {"notes": ["Within 1.5 eV of the Fermi level the density of states, per eV and atom and averaged over about 0.1 eV, is highest (1.83) at +1.10 eV. Within 1.5 eV of the Fermi level it is lowest (0.66) at +0.10 eV."]}, "run_times": {"this_property": ["Our DFT code, r²SCAN single point with density of states, 2 runs (8 atoms, 300 k-points, 1,444-point k-mesh for the density of states, spin-polarised): 36 to 49 s each on 16 vCPUs (AMD EPYC)."]}}